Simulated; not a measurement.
{"formula": "SmNiIn", "space_group": "P-62m", "property": "optical response and colour of a metal", "method": {"name": "r²SCAN", "program": "our DFT code", "known_error": "In our tests on 21 metals, its reflectance near 633 nm missed the measured one by 4 percentage points in the median, but by 19 to 28 in copper, TiN and AuAl₂, and in an earlier test by 38 in VN."}, "notes": ["The spectrum is that of independent particles, without local fields or spin–orbit coupling. The free electrons' damping isn't calculated, but taken as 0.1 eV. The transitions between bands are smeared by 0.1 eV, and their lifetimes, which would smooth peaks and dips, are left out.", "A reflectance is a flat surface's at normal incidence, and the colour is that of its mirror reflection in daylight. They and ε are means over polarisations. The film is free-standing and has that mean ε, and the sunlight is AM1.5G. The sphere is far smaller than the wavelength, and a value for a range is a mean over photon energy.", "The 4f electrons of Sm are held in the core, so every transition from or to them is missing.", "The lowest plasmon is taken as the first energy at which ε₁ rises through zero with an ε₂ under 2, or under 5 if that zero is sharp. The strongest peak of energy loss can lie far higher. Over 8 eV ε₁ often grazes zero, so the plasmon can be many eV wide, and another zero could have counted. Its energy hasn't been tested against measurement.", "The remaining notes are on the crystal's structure and ground state.", "Sm is calculated as trivalent, with its 4f electrons held in the core, so their moment and levels are left out. Its PAW file is pslibrary's, regenerated with an added f projector that was set by agreement with VASP."], "caution": "The crystal's structure or ground state is in some doubt; see the notes after the results.", "structure": {"cell": {"a": 7.445, "c": 3.89}, "sites": [["Sm", "3f", 0.4142, 0, 0], ["Ni", "1a", 0, 0, 0], ["Ni", "2d", "1/3", "2/3", 0.5], ["In", "3g", 0.7519, 0, 0.5]], "relaxed_in": "r²SCAN", "starting_structure": "a calculated one from the Materials Project"}, "values": {"unscreened_plasma_energy_of_free_electrons_eV": 3.52, "least_unscreened_plasma_energy_over_polarisations_eV": 2.94, "polarisation_of_plasmon_and_onset": "along c", "lowest_plasmon_eV": 13.08, "interband_onset_eV": null, "reflectance_percent": {"450 nm": 53, "550 nm": 58, "633 nm": 54, "650 nm": 53}, "permittivity_at_633_nm": {"ε1": 2.8, "ε2": 23}, "interband_ε2": {"0.5 eV": 48, "0.75 eV": 34, "1 eV": 32, "1.25 eV": 21, "1.5 eV": 21, "2 eV": 23, "3 eV": 13, "5 eV": 6.2}, "colour_CIELAB": {"L*": 80, "a*": -2, "b*": 3, "C*": 3}, "sunlight_absorbed_by_an_opaque_piece_percent": 43, "daylight_through_a_10_nm_film_percent": 21, "width_of_hyperbolic_range_eV": 0.0, "absorption_of_a_small_sphere_in_water_um2_per_um3": {"400 to 700 nm": 15, "700 to 1350 nm": 6.0}, "mean_interband_ε2_from_800_to_2500_nm": 29}, "ground_state": {"method": "r²SCAN", "program": "our DFT code", "energy_above_hull_meV_per_atom": 3, "magnetic_order_without_4f_moments": "none"}, "notes_on_the_results": {"notes": ["The free electrons' plasma energy is 3.52 eV (2.9 across c and 4.5 along c). The plasmon is given for light polarised along c, where the crystal conducts best. That polarisation's ε₁ first rises through zero at 1.16 eV, but with an ε₂ of 16 that is too damped to count as a plasmon. The lowest zero that is sharp, or has little loss, is the plasmon at 13.08 eV.", "For light polarised along c, the ε₂ of the transitions between bands is already over 1 at 0.3 eV, the lowest energy that is looked at, so no onset is given. A clear window, in which it stays under 1 just above the plasmon, is looked for only where the plasmon lies under 5 eV.", "At 633 nm, depending on the polarisation, it reflects 51% across c and 58% along c, a contrast of 7 points.", "The absorption of a small sphere of it in water has no strong, clear peak between 0.5 and 5 eV, but rises to 84 μm² per μm³ by 5 eV. The sphere's plasmon needs ε₁ near −3.5 and a small ε₂.", "From 1.16 eV to 1.36 eV, ε₁ is negative for one polarisation and positive for another, and that is the widest of several such stretches. But to count as hyperbolic it has to be larger in size than ε₂ in both, and no such range is 0.05 eV wide. Within that stretch it comes nearest at 1.27 eV, where ε is −4.9 + 22i across c and 4.1 + 19i along c.", "The remaining notes are on the crystal's structure and ground state.", "Learned potentials relaxed some other structures of this formula and put them higher, and DFT didn't calculate them, so one may still be lower."]}, "run_times": {"this_property": ["Our DFT code, r²SCAN single point with independent-particle optics (9 atoms, 396 k-points, 84 empty bands): 45 min on 4 vCPUs (AMD EPYC)."]}}